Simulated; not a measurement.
{"formula": "CoRhAs", "space_group": "Pnma", "property": "relaxed structure and formation energy", "method": {"name": "r²SCAN", "program": "dft", "known_error": "On magnetic metals in our tests, it missed measured formation enthalpies by 0.08 eV per atom and volumes by 2% on average. Its competing phases and elements may have used any of our builds. Put on one zero, their energies agreed within 0.13 meV per atom in nine of ten, but about one magnetic run in fifty ended in another state."}, "notes": ["A learned potential took the relaxation's first steps, and DFT finished it. No distortion of lower symmetry was looked for, except any that an order of spins or orbitals brings, so the crystal may be unstable against one.", "The hull is built from a list of measured and predicted phases of these elements, in the same method. Most of those were relaxed by a learned potential and then loosely by DFT, which in a few left the potential's cell as it was.", "In our tests the cohesive energies of 22 transition metals missed by 0.4 eV per atom on average, and a compound carries its elements' errors in proportion.", "The states at the Fermi level are averaged over about 0.1 eV.", "A real form can lie above another if it is made at high pressure or temperature. DFT can also misrank two forms, as r²SCAN puts rutile above anatase, and hcp Co above bcc.", "r²SCAN puts the magnetic metals Cr, Fe and Co too low in energy beside many of their compounds, so one that has been made can seem unstable, most of all where that element is among its competing phases. In our tests, the formation energies of CoSb, Co₂P, Zr₂Co, HfCo₂, FeGe, FeSi and Cr₃Si lay about 0.1 to 0.2 eV per atom above measured ones, but those of Pt's alloys with Cr or Fe (CrPt₃, FePt, FePt₃ and Fe₃Pt) lay about as far below.", "r²SCAN can give a metal moments that are too large, or that the real one lacks, and can choose the wrong order."], "structure": {"cell": {"a": 5.992, "b": 3.74, "c": 6.924}, "sites": [["Co", "4c", 0.1396, 0.25, 0.0605], ["Rh", "4c", 0.036, 0.25, 0.6674], ["As", "4c", 0.2634, 0.25, 0.3731]], "relaxed_in": "r²SCAN", "before_relaxation": {"source": "a measured one from the Crystallography Open Database", "space_group": "Pnma", "cell": {"a": 5.918, "b": 3.746, "c": 7.029}, "sites": [["Co", "4c", 0.14, 0.25, 0.06], ["Rh", "4c", 0.03, 0.25, 0.677], ["As", "4c", 0.253, 0.25, 0.379]]}}, "values": {"formation_energy_eV_per_atom": -0.25, "energy_above_hull_meV_per_atom": 115, "cohesive_energy_eV_per_atom": 4.6, "band_gap_eV": 0.0, "states_at_fermi_level_per_eV_per_atom": 0.52, "unenhanced_sommerfeld_coefficient_mJ_per_K2_per_mol_of_atoms": 1.22, "density_g_per_cm3": 10.13, "volume_Å3_per_atom": 12.93, "magnetic_order": "ferromagnetic", "kind_of_order_is_decided_in_this_method": true, "net_moment_μB_per_formula_unit": 0.83, "dimensions_of_bonding": 3, "is_polar": false, "nearest_neighbours_Å": {"Co–As": 2.29, "Rh–As": 2.45}, "neighbours": {"Co": "4 As (1 at 2.29, 1 at 2.30 and 2 at 2.35 Å), 2 Co at 2.65 Å and 6 Rh at 2.79 to 2.86 Å [CoAs₄ tetrahedron, angles 97 to 116°]", "Rh": "5 As (1 at 2.45, 2 at 2.61 and 2 at 2.64 Å), 6 Co at 2.79 to 2.86 Å and 2 Rh at 3.01 Å", "As": "4 Co (1 at 2.29, 1 at 2.30 and 2 at 2.35 Å) and 5 Rh (1 at 2.45, 2 at 2.61 and 2 at 2.64 Å)"}, "lowest_mixture_of_other_formulas": [{"formula": "RhAs2", "space_group": "P2_1/c", "share_of_atoms": 0.333, "formation_energy_eV_per_atom": -0.568, "structure_is_from": "the Materials Project"}, {"formula": "Rh2As", "space_group": "Fm-3m", "share_of_atoms": 0.333, "formation_energy_eV_per_atom": -0.525, "structure_is_from": "the Materials Project"}, {"formula": "Co", "share_of_atoms": 0.333}], "energy_above_that_mixture_meV_per_atom": 115}, "measured": ["Measured at an unlisted temperature: a = 5.918 Å, b = 3.746 Å and c = 7.029 Å (Annales de Chimie (Paris) 9, 579, 1984; COD 1008977). The relaxed volume is 0.4% smaller. In the measured cell, the relaxed fractional coordinates put every atom within 0.08 Å of its measured place.", "Measured: volume 12.99 Å³/atom (diffraction)."], "notes_on_the_results": {"notes": ["Through its 4 As, Co shares edges with 2 Co and 6 Rh, and corners with 8 Co (Co–As–Co 106 to 127°) and 8 Rh. Through its 5 As, Rh shares edges with 6 Co and 6 Rh, and corners with 8 Co and 8 Rh (Rh–As–Rh 135 to 140°).", "The formation energy is relative to ferromagnetic fcc Co (lower in r²SCAN than its usual form), fcc Rh and black As (not its usual form).", "Another structure of this formula, one built by analogy with a form of NiRhAs, in space group P4/nmm, lies 6 meV per atom below the crystal. That structure has a formation energy of −0.256 eV per atom and 13.1 Å³ per atom, and is listed with 6 atoms in its primitive cell. On its own mesh of k-points, that structure's gap is zero in r²SCAN (a full calculation may find another magnetic order, and a gap that differs by about 1 eV).", "The relaxed crystal is itself among the listed phases, one from the Materials Project, and the Materials Project or the COD lists a sample in its space group."]}, "run_times": {"relaxation_and_ground_state": ["r²SCAN single point, 2 runs (12 atoms): 13 s (60 k-points, spin-polarised) and 16 s (280 k-points, light settings) on 4 vCPUs (AMD EPYC).", "r²SCAN single point, 18 runs (spin-polarised): from 10 s (12 atoms, 280 k-points, light settings) to 2.2 min (48 atoms, 192 k-points) on 16 vCPUs (AMD EPYC), summing to 11 min.", "r²SCAN relaxation, 3 runs (spin-polarised): from 15 s (12 atoms, 240 k-points, 5 steps) to 2.4 min (48 atoms, 72 k-points, 7 steps) on 16 vCPUs (AMD EPYC), summing to 3.6 min.", "r²SCAN single point, 3 runs (spin-polarised, light settings): from 44 s to 72 s (both of those: 12 atoms, 280 k-points) on 16 vCPUs (AMD EPYC), summing to 2.9 min.", "r²SCAN relaxation (24 atoms, 128 k-points, spin-polarised, 5 steps): 15 min on 16 vCPUs (AMD EPYC).", "r²SCAN single point with band energies (12 atoms, 768 k-points, bands at 254 k-points, spin-polarised): 31 s on 16 vCPUs (AMD EPYC).", "Together these used 8.8 vCPU-hours."]}}